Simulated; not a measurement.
{"formula": "RbBePaSe4", "space_group": "P2_1/m", "property": "orbital make-up of the electronic states", "method": {"name": "r²SCAN+rVV10, with Löwdin's projections of the states", "program": "our DFT code", "known_error": "In our tests on 61 crystals, our DFT code and VASP agreed within 0.05 eV on a centre and 1 point on a share nine times in ten, but another choice of orbitals often changes a share by 10 to 60% of itself, and typically moves a centre by 0.1 eV, or by 0.3 for an early metal's d and 0.7 for a metal's p."}, "notes": ["Our DFT code projects the states on free atoms' orbitals, made orthogonal by Löwdin's method, and our own script averages over energy, so counts and shares are approximate.", "A shell's centre is the mean energy of the middle 80% of its filled states, over all its element's atoms, and its marks are the means around their 10% and 90% points. Its count includes its share of the bonds, so a formally empty shell has one too.", "Energies are from the valence-band top, and states are counted down to −12 eV, or −17 for Rb 4p, Pa 6d and Se 4p. A shell may have gaps between its marks, so its centre is a mean and needn't be a level. Weight in a distant band can pull a mark far out, and the centre too.", "In reality the 5f states of Pa are much changed by spin–orbit coupling and by correlation, which are left out, so their figures are only a rough guide.", "The shares of the highest filled and the lowest empty state are means over any states that are degenerate with them. Those within 0.3 eV can differ, since a flatter band nearby can outweigh that state.", "The rest of the states lies in shells that aren't named, such as most elements' outer s, or in no orbital, as between the atoms. Most metals' empty p shells aren't projected on, so their neighbours' counts and shares take in part of that weight.", "The d shell of Pa is wide enough to take in part of the neighbours' states, so its weight in the filled states can be too high.", "These states are calculated without spin–orbit coupling, which would split Rb 4p and Se 4p.", "The remaining notes are on the crystal's structure and ground state.", "Few compounds of Pa have been made, so a missing competing phase is likelier than usual.", "With spin–orbit coupling a gap in r²SCAN+rVV10 is usually too narrow, so it needn't be nearer the real one than the gap without."], "caution": "The crystal's structure or ground state is in some doubt; see the notes after the results.", "values": {"filled_shells": {"Rb 4p": {"electrons_per_atom": 6.0, "centre_eV": -10.95, "lower_mark_eV": -11.1, "upper_mark_eV": -10.9}, "Pa 6d": {"electrons_per_atom": 2.7, "centre_eV": null, "lower_mark_eV": null, "upper_mark_eV": -1.7}, "Pa 5f": {"electrons_per_atom": 1.6, "centre_eV": -1.67, "lower_mark_eV": -3.2, "upper_mark_eV": -0.8}, "Se 4p": {"electrons_per_atom": 4.4, "centre_eV": -2.47, "lower_mark_eV": -4.4, "upper_mark_eV": -1.0}}, "shares_within_0.3_eV_of_the_valence_band_top_percent": {"Se 4p": 81, "Pa 5f": 11, "Pa 6d": 5, "the rest": 3}, "shares_within_0.3_eV_of_the_conduction_band_bottom_percent": {"Pa 5f": 93, "Se 4p": 3, "Pa 6d": 2, "the rest": 2}, "shares_of_the_highest_filled_state_percent": {"Se 4p": 89, "Pa 6d": 7, "Pa 5f": 1, "the rest": 2}, "shares_of_the_lowest_empty_state_percent": {"Pa 5f": 97, "Pa 6d": 1, "Se 4p": 1, "the rest": 1}}, "structure": {"cell": {"a": 6.362, "b": 6.681, "c": 9.235, "beta": 109.89}, "sites": [["Rb", "2e", 0.1938, 0.25, 0.4474], ["Be", "2e", 0.1196, 0.25, 0.8358], ["Pa", "2e", 0.6819, 0.25, 0.9425], ["Se", "2e", 0.139, 0.25, 0.0788], ["Se", "2e", 0.7731, 0.25, 0.673], ["Se", "4f", 0.318, 0.5077, 0.7968]], "relaxed_in": "r²SCAN+rVV10", "starting_structure": "a calculated one from the Alexandria database"}, "ground_state": {"method": "r²SCAN+rVV10", "program": "our DFT code", "energy_above_hull_meV_per_atom": 29, "magnetic_order": "none"}, "notes_on_the_results": {"notes": ["Part of Pa 6d lies far down, among the s bands, which pull its lower mark down to −12.6 eV, and can pull its centre too, which comes out at −4.41 eV, so neither is given as a value.", "The highest energy at which Rb 4p holds most of the states is −10.79 eV, and the next band begins 5.35 eV above that.", "The remaining notes are on the crystal's structure and ground state.", "At its size, the gap in r²SCAN+rVV10 is typically 20 to 40% too narrow, by our tests, and can be under half the real one."]}, "run_times": {"this_property": ["Our DFT code, r²SCAN+rVV10 single point with density of states (14 atoms, 100 k-points, 630-point k-mesh for the density of states): 42 s on 16 vCPUs (AMD EPYC)."]}}